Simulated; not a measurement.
{"formula": "LaCuSnS3", "space_group": "Pnma", "property": "elastic stiffness", "method": {"name": "r²SCAN, from the stresses under small strains with the atoms relaxed, at 0 K", "program": "dft", "known_error": "In our tests of r²SCAN on semiconductors and insulators without moments, the bulk modulus was typically 6% from the measured one (167 crystals), and the shear modulus 4%, mostly too high (57)."}, "notes": ["The values leave out spin–orbit coupling.", "The remaining notes are on the crystal's structure and ground state.", "r²SCAN puts Cu's and Ag's filled d levels too high, so such a compound's gap is typically 0.6 to 1.1 eV too narrow, and can close."], "caution": "Some of these results are doubtful; see the notes after them.", "values": {"bulk_modulus_GPa": null, "shear_modulus_GPa": null, "young_modulus_GPa": null, "poisson_ratio": null, "elastically_stable": null, "elastic_constants_GPa": null, "density_g_per_cm3": 5.19}, "structure": {"cell": {"a": 8.079, "b": 4.129, "c": 15.997}, "sites": [["La", "4c", 0.2385, 0.25, 0.0411], ["Cu", "4c", 0.1267, 0.25, 0.3703], ["Sn", "4c", 0.0984, 0.25, 0.7643], ["S", "4c", 0.0118, 0.25, 0.6004], ["S", "4c", 0.194, 0.25, 0.2253], ["S", "4c", 0.3764, 0.25, 0.4373]], "relaxed_in": "r²SCAN", "starting_structure": "a calculated one from the Open Quantum Materials Database"}, "ground_state": {"method": "r²SCAN", "program": "dft", "energy_above_hull_meV_per_atom": 48, "magnetic_order": "none"}, "notes_on_the_results": {"notes": ["A strain of about 1% moves atoms by up to 0.31 Å, too far for the stresses to be taken as linear in it, so there are no reliable elastic constants. The crystal is very soft along that motion, or unstable. Atoms of the site Sn move furthest, one of them roughly along [1−20], under the strain ε₃ = −1%, ε₆ = +1.5% (x along a and y in the plane of a and b).", "A linear fit to the stresses all the same gives, in GPa, C₁₁ = 94.5, C₁₂ = 36.5, C₁₃ = 36.6, C₂₂ = 98.9, C₂₃ = 32.4, C₃₃ = 100, C₄₄ = 22.0, C₅₅ = 30.9, C₆₆ = 24.3 (atoms relaxed under strains of about 1%, x along a and y in the plane of a and b). Hill's mean of those gives a bulk modulus of 56.1 GPa and a shear modulus of 27.7 GPa. These numbers may be far off, and don't count as results."]}, "run_times": {"this_property": ["r²SCAN relaxation in a fixed cell for the elastic constants, 6 runs (24 atoms, 36 k-points): from 17 s (5 steps) to 57 s (9 steps) on 16 vCPUs (AMD EPYC), summing to 3.0 min."]}}